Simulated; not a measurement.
{"formula": "Ag2AuSb", "space_group": "I4/mmm", "property": "plasma frequency and Fermi velocity", "method": {"name": "r²SCAN", "program": "The DFT code and BoltzTraP2 26.3.1", "known_error": "In our tests on 28 metals, its plasma frequencies missed the measured ones by 13% in the median and were mostly too high, most of all in the magnets Fe and FeSn, at 1.7 and 2.6 times the measured."}, "notes": ["BoltzTraP2 interpolated the bands from 625 irreducible k-points. The sums over the Fermi surface are at 300 K, without spin–orbit coupling. The plasma frequency is Drude's, unscreened. All electrons are taken to have one mean free path λ, which isn't calculated. Correlations that make electrons heavier are left out."], "structure": {"cell": {"a": 4.193, "c": 8.833}, "sites": [["Ag", "4d", 0, 0.5, 0.25], ["Au", "2a", 0, 0, 0], ["Sb", "2b", 0, 0, 0.5]], "relaxed_in": "r²SCAN", "starting_structure": "a calculated one from the Alexandria database"}, "values": {"plasma_frequency_eV": 7.16, "rms_fermi_velocity_1e5_m_per_s": 10.9, "resistivity_times_mean_free_path_1e-16_ohm_m2": 10.8, "lowest_plasma_frequency_eV": 6.7, "highest_plasma_frequency_eV": 7.39, "resistivity_times_mean_free_path_along_best_axis_1e-16_ohm_m2": 10.3, "resistivity_times_mean_free_path_along_worst_axis_1e-16_ohm_m2": 12.0}, "ground_state": {"method": "r²SCAN", "program": "dft", "energy_above_hull_meV_per_atom": 102, "magnetic_order": "none"}, "notes_on_the_results": {"notes": ["The plasma frequency is 7.39 eV in the ab plane and 6.70 along c, with a root mean square of 7.16. On their own k-mesh, these sums have 0.32 states per eV and atom at the Fermi level.", "The resistivity times λ is 10.3 × 10⁻¹⁶ Ω m² in the ab plane and 12.0 along c, with a harmonic mean of 10.8."]}, "run_times": {"this_property": ["r²SCAN single point with band energies, 5 runs (4 atoms, 600 k-points): from 6 s (bands at 100 k-points) to 16 s (bands at 320 k-points) on 4 vCPUs, summing to 49 s.", "BoltzTraP2, band interpolation and Boltzmann transport, 3 runs (4 atoms): from 6 s (2 bands, 100 irreducible k-points) to 8 s (3 bands, 625 irreducible k-points) on 4 vCPUs (AMD EPYC), summing to 20 s.", "Together these used 4.6 vCPU-minutes."]}}